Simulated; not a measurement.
{"formula": "Co4NiIr3", "space_group": "C2/m", "property": "magnetocrystalline anisotropy and orbital moments", "method": {"name": "r²SCAN with spin–orbit coupling, in the projected form, by second variation, summed by tetrahedra, without the spins' canting", "program": "dft", "known_error": "On 20 ferromagnetic metals in our tests, given their measured structures and orders, it had the measured easy direction for 16 and the anisotropy constant within a factor of two for 10, but another order can reverse its sign. r²SCAN has no unique form for spins that can tilt. On 60 random magnets with small cells, in the DFT code but with smearing, older PAW data and coarser k-meshes, the spin–orbit part in its multicollinear form, which we trust less, differed from the projected form's by a median of 21%, and had the other sign for 6."}, "notes": ["The anisotropy field is 2K/M, the magnetic hardness is √(K/μ₀M²), and the bound on the energy product is for a coercivity as large as that field.", "With so heavy an element, second variation can be a third off a self-consistent result.", "The anisotropy is for 0 K, and includes the dipolar energy. We haven't tested the orbital moments against measurements.", "An element's sites are numbered as they come in the structure.", "The remaining notes are on the crystal's structure and ground state.", "r²SCAN puts the magnetic metals Cr, Fe and Co too low in energy beside many of their compounds, so one that has been made can seem unstable, most of all where that element is among its competing phases.", "The magnetic orders were compared without spin–orbit coupling, which is strong on Ir, and can change which is lowest.", "r²SCAN can give a metal moments that are too large, or that the real one lacks, and can choose the wrong order."], "values": {"anisotropy_constant_MJ_per_m3": 24.7, "anisotropy_energy_meV_per_magnetic_atom": 3.1, "easy_axis": "[1 0 0.61]", "direction_is_clear_of_the_k_point_error": true, "anisotropy_field_T": 47, "magnetic_hardness_parameter": 4.2, "bound_on_the_energy_product_kJ_per_m3": 350, "spin_magnetisation_T": 1.33, "orbital_moments_μB": {"spins along [1 0 0.61]": {"Co1": 0.085, "Co2": 0.09, "Ni": 0.012, "Ir1": 0.098, "Ir2": 0.11}, "spins along [−0.12 0 1]": {"Co1": 0.095, "Co2": 0.097, "Ni": 0.036, "Ir1": 0.108, "Ir2": 0.125}}}, "structure": {"cell": {"a": 8.146, "b": 3.709, "c": 7.379, "beta": 116.89}, "sites": [["Co", "4i", 0.2484, 0, 0.3701], ["Co", "4i", 0.2505, 0, 0.8775], ["Ni", "2a", 0, 0, 0], ["Ir", "2c", 0, 0, 0.5], ["Ir", "4i", 0.4996, 0, 0.2398]], "relaxed_in": "r²SCAN", "starting_structure": "a calculated one from the Alexandria database"}, "ground_state": {"method": "r²SCAN", "program": "dft", "energy_above_hull_meV_per_atom": 67, "magnetic_order": "ferromagnetic"}, "notes_on_the_results": {"notes": ["Spin–orbit coupling is added to the collinear state by second variation. In r²SCAN the spin moments within atomic spheres are Co1 2.15, Co2 2.17, Ni 0.81, Ir1 0.72, Ir2 0.77 μB. The magnetic atoms are taken to be those of Co1, Co2 and Ni.", "The easiest direction is [1 0 0.61]. Spins along [−0.12 0 1] cost 3.07 meV per magnetic atom more, and along b, the hardest, 3.09. The barrier between the first two is K = 24.72 MJ/m³, to within about 0.42 from the k-points and how they are summed.", "In meV per magnetic atom, the energy along [−0.12 0 1] less that along [1 0 0.61] is made of +3.05 from spin–orbit coupling in second variation with smearing, +0.02 from removing the smearing and −0.01 from the dipolar fields between the atoms (without a sample's shape). Half the change in each element's spin–orbit energy is Co −0.79, Ni +0.01, Ir +3.47. That splits what two elements cause together equally between them, and would add up to the first part if second order were exact.", "Orbital moments are means over a site's atoms, projected on orthogonalised (Löwdin) atomic orbitals, in second variation, and positive where parallel to the atom's spin.", "The dipolar part is summed over the spin density of the run without spin–orbit coupling. It leaves out each atom's field on itself, taking an atom to be all the points that lie nearest to it.", "In its projected form, r²SCAN sees the spin density only along the direction that is being tested, so a tilt of the spins away from that direction has no exchange field. Symmetry lets the spins cant when they lie along some of these directions. The projected form leaves out the energy of that canting, which can exceed the whole anisotropy, and reverse its sign.", "The finest k-mesh has 3,600 points. The directions' energies are summed on it by tetrahedra, which have no smearing but converge more slowly with the k-mesh. The density, the spin and orbital moments and the elements' shares have a Gaussian smearing of 0.1 eV. The PAW data and the cutoff, of 627 eV, are the defaults of the DFT code."]}, "run_times": {"this_property": ["r²SCAN single point (8 atoms, 450 k-points, spin-polarised): 69 s on 8 vCPUs (Intel Xeon).", "NumPy and SciPy, dipolar sum over the spin density: 4 s on 8 vCPUs (Intel Xeon).", "r²SCAN single point with force-theorem magnetic anisotropy, continued from the converged state (8 atoms, 450 k-points, 3,600-point k-mesh for the non-self-consistent bands, spin-polarised): 11 min on 8 vCPUs (Intel Xeon).", "Together these used 98 vCPU-minutes."]}}